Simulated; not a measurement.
{"fragment": "Al(N(CH3)2)3", "formula": "AlC6H18N3", "covered_by": "(MeCp)*, 4 in the cell, or 2.0 a nm²", "abbreviations": {"MeCp": "methylcyclopentadienyl, C6H7"}, "face": "Al₃Sc(111)", "about": "Part of a network of reactions for the thermal atomic layer deposition of Al3Sc on itself. The slab was cut from the crystal at rev-vdW-DF2's lattice (a = 4.094 Å), and is 7.3 Å thick, with its lowest 50% of atoms held and Al and Sc outermost. In rev-vdW-DF2 it had the lowest surface energy of 9 endings of 5 low-index faces that aren't polar, each in its smallest cell, at chemical potentials midway between those of the film's equilibria with its two neighbouring solids. In rev-vdW-DF2's tests of this slab with Cl, CO and an adatom, a finer k-mesh than the energies' moved an energy of adsorption by up to 0.03 eV (2.3%), a wider cell (where the site was the same) by 0.04 eV (2.8%), and more held layers by 0.11 eV (7.6%), where the percentages are of those energies' mean size.", "method": "Plane-wave PAW DFT in our DFT code. rev-vdW-DF2 made the structures and vibrations, from starts that learned potentials proposed, and r²SCAN+rVV10, optB88-vdW and RPBE are single points on those structures. optB88-vdW is close kin to rev-vdW-DF2, so their agreement shows little. RPBE has no dispersion, so it binds large fragments too weakly, to the slab and to each other. A star marks what is adsorbed. Energies are electronic, with no zero-point energy unless they say so. PET-MAD ran with D3 dispersion. The slab is Al84Sc28, with its lowest 56 atoms held, in a cell of 2.03 nm² by 27.5 Å, with a dipole correction. Its k-mesh is 2×2 shifted for structures and 2×2 shifted for energies, which are extrapolated from a Gaussian smearing of 0.2 eV. Each energy had a search for lower electronic states. rev-vdW-DF2's also tested for a magnet, and the other methods have spin only where it found one. In a bond or a structure the slab's atoms are marked (s) and the layer's (l), and z is from the slab's highest atom under the layer alone. Atoms count as bonded within 1.22 times the sum of their covalent radii plus 0.1 Å, and hollows of different stacking aren't told apart. Wavenumbers are with the slab held still, so by the reduced mass the stretch of a bond to one of its atoms is too low, by up to about half where that atom is much the lighter. The layer is held still too, so the stretch of a heavy atom's bond to one of its light atoms can be several times too low. The layer's copies are spectators, and whatever the equation names is added to them. Every structure has that same count, which stay whole on the slab but are arranged anew, and its energy is taken against the layer alone, as its own search arranged it, which needn't be the lowest way. What is added can squeeze the spectators into the rest of a small cell, which can cost more than on a wide face at this coverage. Only a metal atom that is added, bare or in a complex, may bond to spectators, and not if one of its ligands is their like. Any other bond to one counts as another species, and so as another step. Whether such a layer would form, or last at a process's temperature, isn't tested here.", "the_layer_alone_in_rev-vdW-DF2": {"copies_by_their_bonds": {"C to 1 Sc (×5)": 4}}, "known_errors": ["Against 9 binding energies of H, O and small molecules on Ru, Rh and Ir, derived from measurements, the mean absolute error was 0.33 eV (29% of the mean size) in rev-vdW-DF2, 0.49 (43%) in r²SCAN+rVV10, 0.33 (29%) in optB88-vdW and 0.29 (25%) in RPBE. In rev-vdW-DF2, all of them were too strong. RPBE's error is mostly that of NH₃ and two alkanes, which it binds too weakly or not at all. In rev-vdW-DF2, 7 differences between them of over 0.2 eV (0.61 on average) were 25% off, and 100% had the right sign. So rev-vdW-DF2 missed our pass mark (0.2 eV and 25%, with differences under 50% off and 85% right in sign). Trends between faces are barely tested. No measured case had a halogen, a precursor or a large ligand, or was on Mo or a compound.", "In all 26 whole reactions that were checked against tabulated enthalpies (of metal halides, carbonyls and RuO₄), all four methods put the way from the gaseous precursor to the film too far uphill, by a mean 1.6 to 1.9 eV a molecule (47% to 57% of the mean size). Their spread doesn't show this error, and how it's shared among the steps is unknown.", "That check is of clean faces. Among spectators only two values were checked, water's binding among O on Ru and CO's barrier to burning among O on Rh (with 0.44 of a layer, against the measured 0.5), and the mean absolute error was 0.18 eV (20% of the mean size) in rev-vdW-DF2, 0.33 (37%) in r²SCAN+rVV10, 0.18 (21%) in optB88-vdW and 0.27 (30%) in RPBE. These are too few for a pass.", "A lower arrangement may exist. A fragment that is no step's reactant has seldom had such a start.", "Of 161 random states and tops on covered faces, a search twice as long from another seed found one lower by over 0.1 eV for 29 (18%), by 1.12 eV at most, and only a higher one for 25. It found one for 1 of the 2 that had none.", "In 14 random cases with no spin in the narrower cells, VASP's r²SCAN+rVV10 gave the saddles' heights over their two ends within 0.008 eV of this program's on average (1.0% of their mean size), and 0.04 eV at worst."], "search": "The learned potential PET-MAD relaxed 112 starts, and then 64 changes to the lowest. The starts brought the free molecule down onto the layer or into a hole in it, or took its poses from the clean face, so a lower form may lie behind a barrier. Another learned potential relaxed the lowest again. DFT relaxed 5 of the proposed structures.", "reaction": "Al(N(CH3)2)3(g) → Al(N(CH3)2)3*", "its_energy_eV": {"covered": {"rev-vdW-DF2": -1.45, "r²SCAN+rVV10": -1.61, "optB88-vdW": -1.74, "RPBE": 1.02, "range": "2.76 eV, 190% of their mean size (0.29 eV without RPBE)", "signs": "differ, but only by RPBE's"}, "clean": {"rev-vdW-DF2": -2.03, "r²SCAN+rVV10": -2.13, "optB88-vdW": -2.14, "RPBE": -0.32}}, "rise_from_the_clean_face_eV": {"rev-vdW-DF2": 0.58, "r²SCAN+rVV10": 0.52, "optB88-vdW": 0.4, "RPBE": 1.34, "range": "0.94 eV, 132% of their mean size (0.18 eV without RPBE)", "signs": "agree"}, "entrance": "PET-MAD pressed the molecule through the layer onto the slab and lifted it off in several ways, and DFT relaxed only the highest point of the lowest one or two, with the height of its centre held and springs that keep its bonds from stretching far, which can raise it. A point whose layer then moved by over 0.8 Å is passed over, so the easiest way in may be lower. It lay 6.0 Å from the slab, and at -0.04 eV against the free molecule in rev-vdW-DF2. So no clear barrier over the gas was seen, but the potential may hide one further in.", "in_rev-vdW-DF2": {"bonded": "Al to 2 Al and 1 Sc; N to 1 Sc; N to 1 Al", "bonded_on_the_clean_face": "Al to 2 Al and 1 Sc; N to 1 Sc; N to 1 Al", "bonds_to_the_slab_Å": {"Al1–Al(s)": [2.67, 2.89], "Al1–Sc(s)": [3.07], "N6–Sc(s)": [2.44], "N24–Al(s)": [2.09]}, "own_bonds_Å": {"Al1–N6": 1.91, "C2–N6": 1.47, "N6–C7": 1.47, "Al1–N15": 1.83, "C11–N15": 1.45, "N15–C16": 1.44, "Al1–N24": 1.95, "C20–N24": 1.48, "N24–C25": 1.47}, "bader_charge_e": "not given, as its basins were doubtful", "work_function_eV": {"the_layer_alone": 3.78, "with_it": 3.68}, "wavenumbers_cm-1": "53 68 87 99 103 121 137 143 154 163 175 186 190 207 220 228 246 256 273 289 293 324 344 372 379 404 439 511 554 608 901 920 962 1024 1032 1049 1070 1074 1077 1101 1111 1117 1122 1128 1156 1201 1213 1240 1375 1376 1379 1389 1399 1401 1404 1409 1413 1416 1422 1425 1432 1440 1445 1449 1451 1466 2811 2817 2839 2846 2857 2857 2870 2889 2898 2916 2919 2932 2954 2969 2985 3002 3059 3104", "to_the_nearest_spectators_Å": ["H9–H(l) 1.85", "H3–H(l) 1.99", "H5–H(l) 2.10"], "structure_Å": "Al1 0.00 0.00 1.98; C2 -1.90 1.84 2.62; H3 -2.45 0.99 2.21; H4 -1.94 1.77 3.73; H5 -2.42 2.76 2.32; N6 -0.51 1.83 2.12; C7 0.21 2.89 2.84; H8 -0.30 3.86 2.72; H9 1.22 3.01 2.44; H10 0.29 2.68 3.93; C11 -0.70 -0.66 4.65; H12 0.04 -1.24 5.25; H13 -1.69 -0.81 5.15; H14 -0.44 0.40 4.74; N15 -0.74 -1.08 3.26; C16 -0.99 -2.50 3.15; H17 -1.94 -2.79 3.65; H18 -0.19 -3.12 3.61; H19 -1.08 -2.79 2.09; C20 2.25 -1.59 2.47; H21 1.60 -2.34 2.00; H22 3.30 -1.86 2.22; H23 2.13 -1.67 3.56; N24 1.94 -0.23 2.00; C25 2.77 0.69 2.79; H26 3.83 0.37 2.74; H27 2.71 1.70 2.39; H28 2.47 0.70 3.86; Sc(s) -0.27 2.05 -0.30; Al(s) -0.82 -0.78 -0.44; Al(s) 2.06 0.14 -0.05; H(l) 2.96 3.51 2.04; H(l) -4.36 1.42 2.53; H(l) -2.28 4.82 1.91"}, "notes_on_the_results": {"doubts": ["Al(N(CH3)2)3*, with the layer, moves an atom of the slab by about 1.33 Å, so it doesn't simply lie on the face as that was cut."]}, "run_times": ["a search for a fragment's layers with the learned potential PET-MAD (229 atoms): 9,139 s on 16 vCPUs (AMD EPYC).", "anneals by molecular dynamics, and relaxations with a learned potential, and not DFT (164 atoms): 35 s on one shared H100.", "relaxations with a learned potential, and not DFT, 2 runs (164 to 192 atoms): 1 to 3 s each on one shared H100.", "rev-vdW-DF2 relaxation of a slab in our DFT code, 10 runs (164 to 192 atoms): 217 to 1,190 s each on 16 vCPUs (AMD EPYC, Intel Xeon).", "rev-vdW-DF2 single point on a slab in our DFT code, with a search for lower electronic states, 6 runs (164 to 192 atoms): 48 to 195 s each on 16 vCPUs (AMD EPYC, Intel Xeon).", "a search for a fragment's poses with the learned potential PET-MAD (140 atoms): 1,860 s on 16 vCPUs (Intel Xeon).", "a search for a fragment's poses among spectators with the learned potential PET-MAD (192 atoms): 5,192 s on 16 vCPUs (AMD EPYC).", "r²SCAN+rVV10 single point on a slab in our DFT code, with a search for lower electronic states, 4 runs (164 to 192 atoms): 180 to 472 s each on 16 vCPUs (AMD EPYC, Intel Xeon).", "optB88-vdW single point on a slab in our DFT code, with a search for lower electronic states, 4 runs (164 to 192 atoms): 62 to 183 s each on 16 vCPUs (AMD EPYC, Intel Xeon).", "RPBE single point on a slab in our DFT code, with a search for lower electronic states, 4 runs (164 to 192 atoms): 49 to 120 s each on 16 vCPUs (AMD EPYC, Intel Xeon).", "rev-vdW-DF2 force constants of an adsorbate by finite differences in our DFT code, 5 runs (192 atoms): 744 to 3,445 s each on 16 vCPUs (AMD EPYC, Intel Xeon).", "rev-vdW-DF2 relaxation with a molecule's height held in our DFT code, with the learned potential PET-MAD choosing the steps, 2 runs (192 atoms): 268 to 307 s each on 16 vCPUs (AMD EPYC, Intel Xeon)."]}